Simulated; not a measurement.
{"series": "A film of a tetragonal (P4mm) perovskite-type crystal (001), 17 cation planes thick, ending in BO₂, at the polar bulk's lattice, between Ir-ended IrAl(001) electrodes", "what_changes": "the film", "about": "These values are gathered from the members' own records, and the series may have further members that aren't given here. A pair of members is compared in the methods that have both. The methods disagree on it if two put it in opposite orders, each by more than any stated margin, and it's otherwise too close to tell if one is within that margin. Signs are counted likewise. A percentage is null where the mean size is within the margin. Agreement between methods doesn't show that they're right.", "quantities": [{"quantity": "the electron barrier at the top electrode, with the polarisation pointing towards it, with HSE06's band edges, in eV", "methods_and_checks": ["Each is a shorted, periodic stack at 0 K, relaxed in r²SCAN+rVV10 in VASP from one domain, with interfaces that the learned potential PET-MAD proposed. The other methods are single points on that structure. The electrodes are strained onto the film, by amounts and in cells that can differ between members. An alloy is one ordered arrangement. A stack with an electrode of pure Fe, Co or Ni has collinear spin, and any other has no spin, even if it's magnetic. A barrier is the distance from the Fermi level to the film's band edge, extrapolated to its outermost cations along the straight line of the electrostatic potential at its middle's atoms, whose slope is the field. In a polar (001) fluorite that line is fitted with a tail from each face, which falls to 31% a plane, so its field is the one that the middle would have without the faces' distortions. The values with HSE06's edges are r²SCAN+rVV10's, moved by HSE06's shift of the edge in the film's bulk, so for one bulk their changes are r²SCAN+rVV10's own. These ideal interfaces miss our marks against measured ones, which are rough, oxidised and full of defects. Our 52 barriers with HSE06's edges are a mean of 0.6 eV (28%) off, counting three that we couldn't calculate as wholly wrong, and their changes between electrodes 0.47 eV (94%), with 71% of signs right. In GaN the Fermi level always came out too near the valence band, by up to 1.2 eV. In our own tests, HSE06 in the whole stack differed from its edges alone by a mean of 0.15 eV, and by up to 0.7 (25%). An electrode twice as thick moved two stacks' barriers by up to 0.07 eV (3%), and Quantum ESPRESSO matched VASP's PBEsol barriers to a mean of 0.01 eV (under 1%). Faces of nearly the same energy can have very different barriers, and the search can miss a lower one. Between HfO₂, Hf₀.₅Zr₀.₅O₂ and ZrO₂ on one electrode, beyond the usual shift between those films, 30% of the barriers differed by over 0.25 eV (14% of their mean), and the worst by 2.5 eV, which can reverse the change on switching. So such a difference may come from the face that was found, and not from the film or electrode."]}, {"quantity": "the electron barrier at the top electrode, with the polarisation pointing towards it, in eV", "methods_and_checks": ["Each is a shorted, periodic stack at 0 K, relaxed in r²SCAN+rVV10 in VASP from one domain, with interfaces that the learned potential PET-MAD proposed. The other methods are single points on that structure. The electrodes are strained onto the film, by amounts and in cells that can differ between members. An alloy is one ordered arrangement. A stack with an electrode of pure Fe, Co or Ni has collinear spin, and any other has no spin, even if it's magnetic. A barrier is the distance from the Fermi level to the film's band edge, extrapolated to its outermost cations along the straight line of the electrostatic potential at its middle's atoms, whose slope is the field. In a polar (001) fluorite that line is fitted with a tail from each face, which falls to 31% a plane, so its field is the one that the middle would have without the faces' distortions. These ideal interfaces miss our marks against measured ones, which are rough, oxidised and full of defects. Our 52 barriers with HSE06's edges are a mean of 0.6 eV (28%) off, counting three that we couldn't calculate as wholly wrong, and their changes between electrodes 0.47 eV (94%), with 71% of signs right. In GaN the Fermi level always came out too near the valence band, by up to 1.2 eV. In our own tests, HSE06 in the whole stack differed from its edges alone by a mean of 0.15 eV, and by up to 0.7 (25%). An electrode twice as thick moved two stacks' barriers by up to 0.07 eV (3%), and Quantum ESPRESSO matched VASP's PBEsol barriers to a mean of 0.01 eV (under 1%). Faces of nearly the same energy can have very different barriers, and the search can miss a lower one. Between HfO₂, Hf₀.₅Zr₀.₅O₂ and ZrO₂ on one electrode, beyond the usual shift between those films, 30% of the barriers differed by over 0.25 eV (14% of their mean), and the worst by 2.5 eV, which can reverse the change on switching. So such a difference may come from the face that was found, and not from the film or electrode."]}, {"quantity": "the electron barrier at the top electrode, with the polarisation pointing away from it, with HSE06's band edges, in eV", "methods_and_checks": ["Each is a shorted, periodic stack at 0 K, relaxed in r²SCAN+rVV10 in VASP from one domain, with interfaces that the learned potential PET-MAD proposed. The other methods are single points on that structure. The electrodes are strained onto the film, by amounts and in cells that can differ between members. An alloy is one ordered arrangement. A stack with an electrode of pure Fe, Co or Ni has collinear spin, and any other has no spin, even if it's magnetic. A barrier is the distance from the Fermi level to the film's band edge, extrapolated to its outermost cations along the straight line of the electrostatic potential at its middle's atoms, whose slope is the field. In a polar (001) fluorite that line is fitted with a tail from each face, which falls to 31% a plane, so its field is the one that the middle would have without the faces' distortions. The values with HSE06's edges are r²SCAN+rVV10's, moved by HSE06's shift of the edge in the film's bulk, so for one bulk their changes are r²SCAN+rVV10's own. These ideal interfaces miss our marks against measured ones, which are rough, oxidised and full of defects. Our 52 barriers with HSE06's edges are a mean of 0.6 eV (28%) off, counting three that we couldn't calculate as wholly wrong, and their changes between electrodes 0.47 eV (94%), with 71% of signs right. In GaN the Fermi level always came out too near the valence band, by up to 1.2 eV. In our own tests, HSE06 in the whole stack differed from its edges alone by a mean of 0.15 eV, and by up to 0.7 (25%). An electrode twice as thick moved two stacks' barriers by up to 0.07 eV (3%), and Quantum ESPRESSO matched VASP's PBEsol barriers to a mean of 0.01 eV (under 1%). Faces of nearly the same energy can have very different barriers, and the search can miss a lower one. Between HfO₂, Hf₀.₅Zr₀.₅O₂ and ZrO₂ on one electrode, beyond the usual shift between those films, 30% of the barriers differed by over 0.25 eV (14% of their mean), and the worst by 2.5 eV, which can reverse the change on switching. So such a difference may come from the face that was found, and not from the film or electrode."], "members": [{"member": "BaTiO₃", "note": "Its cell has 16 Å², with an electrode strained by up to 6%. It has doubts on the k-mesh. ", "HSE06's edges on r²SCAN+rVV10's line-up": 0.69}, {"member": "KNbO₃", "note": "Its cell has 16 Å², with an electrode strained by up to 6%. It has doubts on the k-mesh. ", "HSE06's edges on r²SCAN+rVV10's line-up": 0.35}, {"member": "PbTiO₃", "note": "Its cell has 15 Å², with an electrode strained by up to 8%. It has doubts on the k-mesh. ", "HSE06's edges on r²SCAN+rVV10's line-up": 1.17}, {"member": "PbZr₀.₅Ti₀.₅O₃", "note": "Its cell has 32 Å², with an electrode strained by up to 6%. It has doubts on the k-mesh. ", "HSE06's edges on r²SCAN+rVV10's line-up": 1.45}]}, {"quantity": "the electron barrier at the top electrode, with the polarisation pointing away from it, in eV", "methods_and_checks": ["Each is a shorted, periodic stack at 0 K, relaxed in r²SCAN+rVV10 in VASP from one domain, with interfaces that the learned potential PET-MAD proposed. The other methods are single points on that structure. The electrodes are strained onto the film, by amounts and in cells that can differ between members. An alloy is one ordered arrangement. A stack with an electrode of pure Fe, Co or Ni has collinear spin, and any other has no spin, even if it's magnetic. A barrier is the distance from the Fermi level to the film's band edge, extrapolated to its outermost cations along the straight line of the electrostatic potential at its middle's atoms, whose slope is the field. In a polar (001) fluorite that line is fitted with a tail from each face, which falls to 31% a plane, so its field is the one that the middle would have without the faces' distortions. These ideal interfaces miss our marks against measured ones, which are rough, oxidised and full of defects. Our 52 barriers with HSE06's edges are a mean of 0.6 eV (28%) off, counting three that we couldn't calculate as wholly wrong, and their changes between electrodes 0.47 eV (94%), with 71% of signs right. In GaN the Fermi level always came out too near the valence band, by up to 1.2 eV. In our own tests, HSE06 in the whole stack differed from its edges alone by a mean of 0.15 eV, and by up to 0.7 (25%). An electrode twice as thick moved two stacks' barriers by up to 0.07 eV (3%), and Quantum ESPRESSO matched VASP's PBEsol barriers to a mean of 0.01 eV (under 1%). Faces of nearly the same energy can have very different barriers, and the search can miss a lower one. Between HfO₂, Hf₀.₅Zr₀.₅O₂ and ZrO₂ on one electrode, beyond the usual shift between those films, 30% of the barriers differed by over 0.25 eV (14% of their mean), and the worst by 2.5 eV, which can reverse the change on switching. So such a difference may come from the face that was found, and not from the film or electrode."]}, {"quantity": "the upward polarisation in the film's middle, as a share of the bulk's at the same strain, after relaxing from the upward state", "methods_and_checks": ["Each is a shorted, periodic stack at 0 K, relaxed in r²SCAN+rVV10 in VASP from one domain, with interfaces that the learned potential PET-MAD proposed. The other methods are single points on that structure. The electrodes are strained onto the film, by amounts and in cells that can differ between members. An alloy is one ordered arrangement. A stack with an electrode of pure Fe, Co or Ni has collinear spin, and any other has no spin, even if it's magnetic. The barriers' changes on switching also miss our mark. Eight are a mean of 0.7 eV (130%) from measured ones, which is worse than guessing no change. SrRuO₃'s screening length on BaTiO₃ is 2.1 and 3.4 times two measured ones. An electrode twice as thick moved two stacks' changes by 0.05 eV (14 and 10%). Faces of nearly the same energy can have very different barriers, and the search can miss a lower one. Between HfO₂, Hf₀.₅Zr₀.₅O₂ and ZrO₂ on one electrode, beyond the usual shift between those films, 30% of the barriers differed by over 0.25 eV (14% of their mean), and the worst by 2.5 eV, which can reverse the change on switching. So such a difference may come from the face that was found, and not from the film or electrode."], "members": [{"member": "BaTiO₃", "note": "Its cell has 16 Å², with an electrode strained by up to 6%. It has doubts on the k-mesh. "}, {"member": "KNbO₃", "note": "Its cell has 16 Å², with an electrode strained by up to 6%. It has doubts on the k-mesh. ", "r²SCAN+rVV10": 0.71}, {"member": "PbTiO₃", "note": "Its cell has 15 Å², with an electrode strained by up to 8%. It has doubts on the k-mesh. ", "r²SCAN+rVV10": 0.84}, {"member": "PbZr₀.₅Ti₀.₅O₃", "note": "Its cell has 32 Å², with an electrode strained by up to 6%. It has doubts on the k-mesh. ", "r²SCAN+rVV10": 0.88}]}, {"quantity": "the top electrode's electron barrier with the polarisation pointing away from it, less that with it pointing towards it, in eV", "methods_and_checks": ["Each is a shorted, periodic stack at 0 K, relaxed in r²SCAN+rVV10 in VASP from one domain, with interfaces that the learned potential PET-MAD proposed. The other methods are single points on that structure. The electrodes are strained onto the film, by amounts and in cells that can differ between members. An alloy is one ordered arrangement. A stack with an electrode of pure Fe, Co or Ni has collinear spin, and any other has no spin, even if it's magnetic. A barrier is the distance from the Fermi level to the film's band edge, extrapolated to its outermost cations along the straight line of the electrostatic potential at its middle's atoms, whose slope is the field. In a polar (001) fluorite that line is fitted with a tail from each face, which falls to 31% a plane, so its field is the one that the middle would have without the faces' distortions. A cubic electrode on a perovskite starts from one registry in both polarities, and otherwise each polarity has its own lowest interfaces. A change in their bonding can outweigh the imperfect screening, and reverse the sign. The barriers' changes on switching also miss our mark. Eight are a mean of 0.7 eV (130%) from measured ones, which is worse than guessing no change. SrRuO₃'s screening length on BaTiO₃ is 2.1 and 3.4 times two measured ones. An electrode twice as thick moved two stacks' changes by 0.05 eV (14 and 10%). Faces of nearly the same energy can have very different barriers, and the search can miss a lower one. Between HfO₂, Hf₀.₅Zr₀.₅O₂ and ZrO₂ on one electrode, beyond the usual shift between those films, 30% of the barriers differed by over 0.25 eV (14% of their mean), and the worst by 2.5 eV, which can reverse the change on switching. So such a difference may come from the face that was found, and not from the film or electrode."]}, {"quantity": "the top electrode's effective screening length, in Å", "methods_and_checks": ["Each is a shorted, periodic stack at 0 K, relaxed in r²SCAN+rVV10 in VASP from one domain, with interfaces that the learned potential PET-MAD proposed. The other methods are single points on that structure. The electrodes are strained onto the film, by amounts and in cells that can differ between members. An alloy is one ordered arrangement. A stack with an electrode of pure Fe, Co or Ni has collinear spin, and any other has no spin, even if it's magnetic. A barrier is the distance from the Fermi level to the film's band edge, extrapolated to its outermost cations along the straight line of the electrostatic potential at its middle's atoms, whose slope is the field. In a polar (001) fluorite that line is fitted with a tail from each face, which falls to 31% a plane, so its field is the one that the middle would have without the faces' distortions. The effective screening length is ε₀ times the barrier's change on switching, over the displacement field's. A cubic electrode on a perovskite starts from one registry in both polarities, and otherwise each polarity has its own lowest interfaces. A change in their bonding can outweigh the imperfect screening, and reverse the sign. The barriers' changes on switching also miss our mark. Eight are a mean of 0.7 eV (130%) from measured ones, which is worse than guessing no change. SrRuO₃'s screening length on BaTiO₃ is 2.1 and 3.4 times two measured ones. An electrode twice as thick moved two stacks' changes by 0.05 eV (14 and 10%). Faces of nearly the same energy can have very different barriers, and the search can miss a lower one. Between HfO₂, Hf₀.₅Zr₀.₅O₂ and ZrO₂ on one electrode, beyond the usual shift between those films, 30% of the barriers differed by over 0.25 eV (14% of their mean), and the worst by 2.5 eV, which can reverse the change on switching. So such a difference may come from the face that was found, and not from the film or electrode."]}, {"quantity": "the field along the polarisation, in MV/cm", "methods_and_checks": ["Each is a shorted, periodic stack at 0 K, relaxed in r²SCAN+rVV10 in VASP from one domain, with interfaces that the learned potential PET-MAD proposed. The other methods are single points on that structure. The electrodes are strained onto the film, by amounts and in cells that can differ between members. An alloy is one ordered arrangement. A stack with an electrode of pure Fe, Co or Ni has collinear spin, and any other has no spin, even if it's magnetic. A barrier is the distance from the Fermi level to the film's band edge, extrapolated to its outermost cations along the straight line of the electrostatic potential at its middle's atoms, whose slope is the field. In a polar (001) fluorite that line is fitted with a tail from each face, which falls to 31% a plane, so its field is the one that the middle would have without the faces' distortions. A cubic electrode on a perovskite starts from one registry in both polarities, and otherwise each polarity has its own lowest interfaces. A change in their bonding can outweigh the imperfect screening, and reverse the sign. The barriers' changes on switching also miss our mark. Eight are a mean of 0.7 eV (130%) from measured ones, which is worse than guessing no change. SrRuO₃'s screening length on BaTiO₃ is 2.1 and 3.4 times two measured ones. An electrode twice as thick moved two stacks' changes by 0.05 eV (14 and 10%). Faces of nearly the same energy can have very different barriers, and the search can miss a lower one. Between HfO₂, Hf₀.₅Zr₀.₅O₂ and ZrO₂ on one electrode, beyond the usual shift between those films, 30% of the barriers differed by over 0.25 eV (14% of their mean), and the worst by 2.5 eV, which can reverse the change on switching. So such a difference may come from the face that was found, and not from the film or electrode."]}]}